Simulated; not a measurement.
{"series": "Wet etching by H₂O₂, as an oxidant, with 3 further water molecules: Ge–H, with F or SiH₃ on the centre", "what_changes": "the number of SiH₃ groups on the centre", "about": "These values are gathered from the members' own records, and the series may have further members that aren't given here. A pair of members is compared in the methods that have both. The methods disagree on it if two put it in opposite orders, each by more than any stated margin, and it's otherwise too close to tell if one is within that margin. Signs are counted likewise. A percentage is null where the mean size is within the margin. Agreement between methods doesn't show that they're right.", "quantities": [{"quantity": "the free-energy barrier at 25 °C, in kJ/mol, as the largest rise from the separate reactants, their complex or an intermediate", "methods_and_checks": ["Each cluster is a free molecule, whose name gives the bond that breaks after a dash, or as atoms 1 and 2 of its SMILES, and one step's rate isn't a film's etch rate. The functionals' values are def2-TZVPD single points by PySCF 2.15.1, in SMD water unless another continuum is named, on B3LYP-D4's structures, which a learned potential proposed, and with B3LYP-D4's vibrations. Any CCSD(T) is Psi4 1.11's DLPNO, with MP2's correction to the basis limit and ωB97M-V's solvation. The separate reactants are the cluster alone, and the etchant with its waters, each at 1 mol/L but for water, which is pure. Every method's barrier is along the path whose top is the lowest found by ωB97M-V, though it may start from a minimum beside that path, and every method's highest free energy is on that same path, which needn't be the lowest by the other methods. These calculations missed their check against measurements. ωB97M-V's barriers are 13 kJ/mol (17%) off on average for molecules in water, and order 49 of 53 clearly different pairs rightly, but its differences are about as far off as the measured ones are large. Against films' etch rates it's 27 kJ/mol (30%) off for Si, Ge and their compounds, and 44 (54%) too low for metals' oxides. It orders only 24 of 35 clear pairs of films rightly, and wrongly makes nitride faster than silica in dilute HF, and Ge slower than Si in H₂O₂.", "In our oxidations by peroxides, ωB97M-V is on average 14 kJ/mol (about 12% of the barrier) above CCSD(T) at 100 highest saddles whose O–O is over 1.7 Å, by up to 49, but on average level with it at 292 shorter ones. So a barrier with a long O–O is probably too high, and its choice between two mechanisms with unlike O–O lengths is unreliable.", "The products' complex is the lowest oxidised form that was found, which may lie further steps beyond the last saddle."], "members": [{"member": "GeF₃–H", "note": "Oxidation in several steps.", "ωB97M-V": 109.7, "PBE0-D3(BJ)": 100.5, "r²SCAN-D4": 57.0, "LC-ωPBE-D3(BJ)": 135.6, "CCSD(T)": 125.3, "ωB97M-V in C-PCM": 103.4}, {"member": "Ge(SiH₃)F₂–H", "note": "Oxidation in several steps.", "ωB97M-V": 131.4, "PBE0-D3(BJ)": 117.4, "r²SCAN-D4": 82.1, "LC-ωPBE-D3(BJ)": 154.0, "ωB97M-V in C-PCM": 131.9}, {"member": "Ge(SiH₃)₂F–H", "note": "Oxidation in several steps. Its record lists a doubt.", "ωB97M-V": 141.3, "PBE0-D3(BJ)": 128.9, "LC-ωPBE-D3(BJ)": 162.2, "ωB97M-V in C-PCM": 142.8}, {"member": "Ge(SiH₃)₃–H", "note": "Oxidation in one step. Its record lists a doubt.", "ωB97M-V": 161.7, "PBE0-D3(BJ)": 125.0, "r²SCAN-D4": 86.3, "LC-ωPBE-D3(BJ)": 183.8, "ωB97M-V in C-PCM": 166.6}]}, {"quantity": "the path's highest free energy above the separate reactants at 25 °C, in kJ/mol", "methods_and_checks": ["Each cluster is a free molecule, whose name gives the bond that breaks after a dash, or as atoms 1 and 2 of its SMILES, and one step's rate isn't a film's etch rate. The functionals' values are def2-TZVPD single points by PySCF 2.15.1, in SMD water unless another continuum is named, on B3LYP-D4's structures, which a learned potential proposed, and with B3LYP-D4's vibrations. Any CCSD(T) is Psi4 1.11's DLPNO, with MP2's correction to the basis limit and ωB97M-V's solvation. The separate reactants are the cluster alone, and the etchant with its waters, each at 1 mol/L but for water, which is pure. Every method's barrier is along the path whose top is the lowest found by ωB97M-V, though it may start from a minimum beside that path, and every method's highest free energy is on that same path, which needn't be the lowest by the other methods. These calculations missed their check against measurements. ωB97M-V's barriers are 13 kJ/mol (17%) off on average for molecules in water, and order 49 of 53 clearly different pairs rightly, but its differences are about as far off as the measured ones are large. Against films' etch rates it's 27 kJ/mol (30%) off for Si, Ge and their compounds, and 44 (54%) too low for metals' oxides. It orders only 24 of 35 clear pairs of films rightly, and wrongly makes nitride faster than silica in dilute HF, and Ge slower than Si in H₂O₂.", "In our oxidations by peroxides, ωB97M-V is on average 14 kJ/mol (about 12% of the barrier) above CCSD(T) at 100 highest saddles whose O–O is over 1.7 Å, by up to 49, but on average level with it at 292 shorter ones. So a barrier with a long O–O is probably too high, and its choice between two mechanisms with unlike O–O lengths is unreliable.", "The products' complex is the lowest oxidised form that was found, which may lie further steps beyond the last saddle."], "members": [{"member": "GeF₃–H", "ωB97M-V": 109.7, "PBE0-D3(BJ)": 100.5, "r²SCAN-D4": 57.0, "LC-ωPBE-D3(BJ)": 135.6, "CCSD(T)": 125.3, "ωB97M-V in C-PCM": 103.4}, {"member": "Ge(SiH₃)F₂–H", "ωB97M-V": 131.4, "PBE0-D3(BJ)": 117.4, "r²SCAN-D4": 82.1, "LC-ωPBE-D3(BJ)": 154.0, "ωB97M-V in C-PCM": 131.9}, {"member": "Ge(SiH₃)₂F–H", "ωB97M-V": 141.3, "PBE0-D3(BJ)": 128.9, "LC-ωPBE-D3(BJ)": 162.2, "ωB97M-V in C-PCM": 142.8}, {"member": "Ge(SiH₃)₃–H", "ωB97M-V": 161.7, "PBE0-D3(BJ)": 125.0, "r²SCAN-D4": 86.3, "LC-ωPBE-D3(BJ)": 183.8, "ωB97M-V in C-PCM": 166.6}]}, {"quantity": "the free energy of the whole reaction with the neutral reagent, between separate molecules with no explicit water at 25 °C, in kJ/mol", "methods_and_checks": ["Each cluster is a free molecule, whose name gives the bond that breaks after a dash, or as atoms 1 and 2 of its SMILES, and one step's rate isn't a film's etch rate. The functionals' values are def2-TZVPD single points by PySCF 2.15.1, in SMD water unless another continuum is named, on B3LYP-D4's structures, which a learned potential proposed, and with B3LYP-D4's vibrations. Any CCSD(T) is Psi4 1.11's DLPNO, with MP2's correction to the basis limit and ωB97M-V's solvation. The separate reactants are the cluster alone, and the etchant with its waters, each at 1 mol/L but for water, which is pure.", "Against eight measured equilibria, ωB97M-V's net reactions are 28 kJ/mol (109%) too favourable for the four in which HF replaces a borate's OH, and 6 (47%) off on average for the rest."], "members": [{"member": "GeF₃–H", "ωB97M-V": -348.7, "PBE0-D3(BJ)": -346.3, "r²SCAN-D4": -350.1, "LC-ωPBE-D3(BJ)": -351.0, "CCSD(T)": -361.9, "ωB97M-V in C-PCM": -350.4}, {"member": "Ge(SiH₃)F₂–H", "ωB97M-V": -381.8, "PBE0-D3(BJ)": -377.0, "r²SCAN-D4": -381.1, "LC-ωPBE-D3(BJ)": -381.9, "CCSD(T)": -393.4, "ωB97M-V in C-PCM": -379.2}, {"member": "Ge(SiH₃)₂F–H", "ωB97M-V": -372.3, "PBE0-D3(BJ)": -366.9, "r²SCAN-D4": -370.1, "LC-ωPBE-D3(BJ)": -372.0, "CCSD(T)": -382.2, "ωB97M-V in C-PCM": -367.8}, {"member": "Ge(SiH₃)₃–H", "ωB97M-V": -340.3, "PBE0-D3(BJ)": -335.9, "r²SCAN-D4": -337.1, "LC-ωPBE-D3(BJ)": -340.2, "CCSD(T)": -348.8, "ωB97M-V in C-PCM": -334.3}], "agreement": {"margin": 4.0, "all methods": {"on_each_member's_sign": {"agree": 4, "disagree": 0}, "on_each_pair's_order": {"agree": 6, "disagree": 0}}, "PBE0-D3(BJ) against ωB97M-V": {"on_each_member's_sign": {"agree": 4, "disagree": 0}, "on_each_pair's_order": {"agree": 6, "disagree": 0}, "mean_difference": 4.25, "mean_absolute_difference_as_percent_of_the_mean_size": 1.2, "mean_absolute_difference_in_changes_between_members_as_percent_of_their_mean_size": 6.3}, "r²SCAN-D4 against ωB97M-V": {"on_each_member's_sign": {"agree": 4, "disagree": 0}, "on_each_pair's_order": {"agree": 6, "disagree": 0}, "mean_difference": 1.17, "mean_absolute_difference_as_percent_of_the_mean_size": 0.5, "mean_absolute_difference_in_changes_between_members_as_percent_of_their_mean_size": 10.3}, "LC-ωPBE-D3(BJ) against ωB97M-V": {"on_each_member's_sign": {"agree": 4, "disagree": 0}, "on_each_pair's_order": {"agree": 6, "disagree": 0}, "mean_difference": -0.5, "mean_absolute_difference_as_percent_of_the_mean_size": 0.2, "mean_absolute_difference_in_changes_between_members_as_percent_of_their_mean_size": 5.4}, "CCSD(T) against ωB97M-V": {"on_each_member's_sign": {"agree": 4, "disagree": 0}, "on_each_pair's_order": {"agree": 6, "disagree": 0}, "mean_difference": -10.8, "mean_absolute_difference_as_percent_of_the_mean_size": 3.0, "mean_absolute_difference_in_changes_between_members_as_percent_of_their_mean_size": 10.7}, "ωB97M-V in C-PCM against ωB97M-V": {"on_each_member's_sign": {"agree": 4, "disagree": 0}, "on_each_pair's_order": {"agree": 6, "disagree": 0}, "mean_difference": 2.85, "mean_absolute_difference_as_percent_of_the_mean_size": 1.0, "mean_absolute_difference_in_changes_between_members_as_percent_of_their_mean_size": 16.9}}}]}